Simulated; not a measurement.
{"formula": "Y6GeAs2S3", "space_group": "C2/m", "property": "orbital make-up of the electronic states", "method": {"name": "r²SCAN, with Löwdin's projections of the states", "program": "our DFT code", "known_error": "In our tests on 61 crystals, our DFT code and VASP agreed within 0.05 eV on a centre and 1 point on a share nine times in ten, but another choice of orbitals often changes a share by 10 to 60% of itself, and typically moves a centre by 0.1 eV, or by 0.3 for an early metal's d and 0.7 for a metal's p."}, "notes": ["Our DFT code projects the states on free atoms' orbitals, made orthogonal by Löwdin's method, and our own script averages over energy, so counts and shares are approximate.", "A shell's centre is the mean energy of the middle 80% of its filled states, over all its element's atoms, and its marks are the means around their 10% and 90% points. Its count includes its share of the bonds, so a formally empty shell has one too.", "Energies are from the Fermi level, and states are counted down to −17 eV. A shell may have gaps between its marks, so its centre is a mean and needn't be a level. Weight in a distant band can pull a mark far out, and the centre too.", "Densities of states are of both spins, and are converged to about 5%, except beside narrow peaks and in dips. Those at the Fermi level are averaged over about 0.1 eV, so beside a steep edge they take in its tail.", "The rest of the states lies in shells that aren't named, such as most elements' outer s, or in no orbital, as between the atoms. Most metals' empty p shells aren't projected on, so their neighbours' counts and shares take in part of that weight.", "The d shell of Y is wide enough to take in part of the neighbours' states, so its weight in the filled states and at the Fermi level can be too high."], "values": {"filled_shells": {"Y 4d": {"electrons_per_atom": 2.0, "centre_eV": null, "lower_mark_eV": null, "upper_mark_eV": -0.7}, "Ge 4s": {"electrons_per_atom": 1.3, "centre_eV": -8.44, "lower_mark_eV": -8.7, "upper_mark_eV": -7.3}, "Ge 4p": {"electrons_per_atom": 3.2, "centre_eV": -1.92, "lower_mark_eV": -3.5, "upper_mark_eV": -1.2}, "As 4s": {"electrons_per_atom": 1.5, "centre_eV": -11.33, "lower_mark_eV": -11.6, "upper_mark_eV": -10.9}, "As 4p": {"electrons_per_atom": 3.9, "centre_eV": -3.19, "lower_mark_eV": -4.4, "upper_mark_eV": -2.3}, "S 3p": {"electrons_per_atom": 4.7, "centre_eV": -5.12, "lower_mark_eV": -5.9, "upper_mark_eV": -3.9}}, "states_at_the_fermi_level_per_eV_per_atom": 0.25, "mean_states_per_eV_per_atom_in_ranges_from_the_fermi_level": {"−1.5 to 0 eV": 0.18, "−0.3 to 0 eV": 0.24, "0 to 0.3 eV": 0.29, "0 to 1.5 eV": 0.44}, "shares_at_the_fermi_level_percent": {"Y 4d": 80, "S 3p": 5, "As 4p": 5, "Ge 4p": 4, "the rest": 6}, "states_at_the_fermi_level_per_eV_per_atom_of_its_element": {"Y 4d": 0.41, "Ge 4s": 0.002, "Ge 4p": 0.12, "As 4s": 0.002, "As 4p": 0.073, "S 3p": 0.053}}, "structure": {"cell": {"a": 17.55, "b": 4.038, "c": 8.05, "beta": 102.87}, "sites": [["Y", "4i", 0.1647, 0, 0.0822], ["Y", "4i", 0.1666, 0, 0.5828], ["Y", "4i", 0.4997, 0, 0.2462], ["Ge", "2a", 0, 0, 0], ["As", "4i", 0.3328, 0, 0.6656], ["S", "2c", 0, 0, 0.5], ["S", "4i", 0.3322, 0, 0.1675]], "relaxed_in": "r²SCAN", "starting_structure": "a calculated one from the Alexandria database"}, "ground_state": {"method": "r²SCAN", "program": "our DFT code", "energy_above_hull_meV_per_atom": 16, "magnetic_order": "none"}, "notes_on_the_results": {"notes": ["Part of Y 4d lies far down, among the s bands, which pull its lower mark down to −9.8 eV, and can pull its centre too, which comes out at −3.60 eV, so neither is given as a value.", "Within 1.5 eV of the Fermi level the density of states, per eV and atom and averaged over about 0.1 eV, is highest (0.67) at the upper end of that range. Within 1.5 eV of the Fermi level it is lowest (0.11) at −0.85 eV."]}, "run_times": {"this_property": ["Our DFT code, r²SCAN single point with density of states (12 atoms, 405 k-points, 2,601-point k-mesh for the density of states): 79 s on 16 vCPUs (AMD EPYC)."]}}